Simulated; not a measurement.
{"series": "Guests making the same hops into vacancies of amorphous Ni₅₅W₄₅, in which only the guest changes", "guest": "Ag", "host": "amorphous Ni₅₅W₄₅", "what": "One Ag atom on a site of Ni or W, hopping into a vacancy of that site's element beside it. A real glass needn't diffuse by vacancies, which can close up, above all when it's warm.", "method": "Plane-wave PAW DFT in our DFT code, in neutral cells at the host's own lattice, with a Gaussian smearing of 0.1 eV and no vibrational terms. r²SCAN relaxed the atoms to about 0.025 eV/Å, and ran climbing-image elastic bands to 0.06, at the one k-point (¼, ¼, ¼) and without the program's default test that a top has only one unstable direction. Its energies are single points with a search for lower electronic states, on a shifted 2×2×2 mesh, with a smooth cutoff centred on 510 eV, and are extrapolated to no smearing. PBEsol and RPBE have the same structures, scaled to the host's volume in that functional, with no relaxation or search of their own, so a very low barrier can come out negative. They start from r²SCAN's state, or for a foreign guest from V to Ni afresh, with a moment on it.", "search": "The learned potential PET-MAD-S 1.6 tried 24 random vacancies, each with up to three of its nearest like atoms. 18 stayed open at both ends of a hop with a barrier, and each took its easiest such hop. r²SCAN ran 12 of them for the host's own atom, and these are among those that it confirmed. So they aren't a fair sample of all its sites, and probably favour that atom over a guest. A guest starts from that atom's band. The potential also relaxed three bowed paths for it, and r²SCAN ran the lowest that went another way, if that was about as low. Other neighbours' hops, and the vacancy's way back round the guest, weren't tried.", "definitions": "The substitution energy is that of exchanging a host atom for the guest, with both elements as reservoirs. It and the binding count from any lower state to which the host relaxed once its atom was put back (host_settled_by_eV). A vacancy's formation energy is against its own element too. The binding is positive where the guest makes the vacancy cheaper to form. The barrier is the path's top over its start. The activation over the host's own atom is the guest's barrier, less that atom's on the same hop and less the binding. An element's reference is its crystal, relaxed in each functional: face-centred cubic Ag; face-centred cubic Ni (μB an atom: 0.7 in r²SCAN, 0.6 in PBEsol, 0.7 in RPBE); body-centred cubic W. A rate is (kT/h) exp(−barrier/kT), with that prefactor assumed, for a guest that is already at the start. It ignores the hop back, and so is no rate of diffusion. Neighbours lie within 0.45 Å of the sum of the two covalent radii. Charges and volumes are Bader's, and are null where the program warned of unstable basins at or beside the guest, and for Be, whose charges proved erratic. Moments are Hirshfeld's, and in a host that is otherwise no magnet a small one on the cell alone may be an artefact. atoms_near lists those within 3.6 Å of the guest, by their x, y and z from it in Å. band is at the one k-point, and gives each image's distance of the guest from its start in Å, and its energy in eV. Of the other bands, an unfinished one was usually stopped as too high, so its top is no saddle, and one to no well ends under 0.05 eV below its top. band's_warnings are the program's own codes. estimated_change_at_a_relaxed_volume_eV comes from the pressures and the bulk modulus, and isn't included in any value.", "lab_check": "This missed its check. In 14 cases in glasses of metals alone, changes between guests in the main method's mean activation over the host's own atom were set against those in measured activation energies of diffusion (Hahn et al., 1987; Dörner and Mehrer, 1991; Sharma et al., 1994; Faupel et al., 2003). They were off by a mean of 0.28 eV, or 99% of their measured size, and 3 of the 6 over 0.3 eV had the right sign. No barrier, binding, substitution energy or vacancy's energy was checked by itself.", "known_errors": "Sites differ, and one guest's barriers in one host scatter by a median 60% of their mean. A missed path leaves a barrier too high. Twice as many bowed paths from another seed moved 48 barriers by a mean of 0.000 eV (0.0% of their mean size). Going from the one k-point to the mesh moved 1309 barriers of voids and vacancies by a mean of 0.05 eV (5% of their mean size), and a 3×3×3 mesh then moved 16 voids' barriers by a mean of 0.02 eV (1% of their mean size). VASP's r²SCAN, on the same structures, differed from 23 barriers by a mean of 0.005 eV (0.5% of their mean size). The test of a top's order left 13 voids' barriers unchanged, 12 of them in metallic glasses. Three more, in trial cells of nitrides, gave no comparison, as the repeat found a lower start. No larger cell was tried.", "the_host": {"cells": "3 periodic cells with no surface, chosen from four or five for a low energy and no strong Bragg peak, though so small a cell can be partly ordered or demixed. Learned potentials quenched them from the melt (NEP89, under 1 GPa, at about 2 and 30 K/ps; PET-MAD-S 1.6 at about 60 K/ps). The learned PET-MAD-S 1.6 annealed each briefly and kept whichever of 520 or more local disturbances, swaps of unlike atoms among them, lowered it, and r²SCAN relaxed it to about zero stress. Such a glass can still settle further, and a deposited film can be more porous, less pure or crystalline.", "atoms_in_a_cell": {"Ni": 55, "W": 45}, "in_r²SCAN_without_spin": {"density_g_cm3": 14.75, "one_cell's_rough_bulk_modulus_GPa": 280, "states_at_the_Fermi_level_per_eV_and_atom": 0.85, "mean_Bader_charges_e": {"Ni": -0.38, "W": 0.46}}}, "over_the_hops": {"on_Ni_sites": {"substitution_energy_eV": {"count": 3, "mean": {"r²SCAN": 1.86, "PBEsol": 1.74, "RPBE": 1.79}, "r²SCAN's_range": [1.28, 2.16], "r²SCAN's_standard_error": 0.29, "methods'_agreement_beyond_0.05_eV": {"on_each_member's_sign": {"agree": 3, "disagree": 0}, "on_each_pair's_order": {"agree": 2, "disagree": 0, "too_close_to_tell": 1}}}, "binding_to_the_vacancy_eV": {"count": 1, "mean": {"r²SCAN": -0.27, "PBEsol": -0.26, "RPBE": -0.25}, "methods'_agreement_beyond_0.05_eV": {"on_each_member's_sign": {"agree": 1, "disagree": 0}}}, "barrier_eV": null, "activation_over_the_host's_own_atom_eV": null}, "on_W_sites": {"substitution_energy_eV": {"count": 1, "mean": {"r²SCAN": 1.53, "PBEsol": 1.37, "RPBE": 1.45}, "methods'_agreement_beyond_0.05_eV": {"on_each_member's_sign": {"agree": 1, "disagree": 0}}}, "binding_to_the_vacancy_eV": {"count": 1, "mean": {"r²SCAN": 0.36, "PBEsol": 0.26, "RPBE": 0.32}, "methods'_agreement_beyond_0.05_eV": {"on_each_member's_sign": {"agree": 1, "disagree": 0}}}, "barrier_eV": {"count": 1, "mean": {"r²SCAN": 0.3, "PBEsol": 0.31, "RPBE": 0.24}, "methods'_agreement_beyond_0.05_eV": {"on_each_member's_sign": {"agree": 1, "disagree": 0}}}, "activation_over_the_host's_own_atom_eV": {"count": 1, "mean": {"r²SCAN": -1.01, "PBEsol": -0.88, "RPBE": -0.98}, "methods'_agreement_beyond_0.05_eV": {"on_each_member's_sign": {"agree": 1, "disagree": 0}}}}}, "hops": [{"hop": 1, "cell": 2, "between_sites_of": "Ni", "no_barrier": "From both sites the guest relaxed to within 1 Å of one place, so it makes no hop between them.", "no_binding": "The guest's places with and without the vacancy are 2.2 Å apart, so the difference between two sites would count as binding.", "doubts": ["At the start, the guest lies over 1 Å from its place in the hop of the host's own atom."], "substitution_energy_eV": {"r²SCAN": 2.14, "PBEsol": 2.0, "RPBE": 2.05}, "barrier_of_the_host's_own_atom_eV": {"r²SCAN": 0.3, "PBEsol": 0.24, "RPBE": 0.23}, "vacancy's_formation_energy_with_no_guest_eV": {"r²SCAN": 2.0, "PBEsol": 2.16, "RPBE": 1.98}, "in_r²SCAN": {"with_no_vacancy": {"distance_from_the_site_Å": 0.2, "neighbours": {"Ni": {"count": 5, "shortest_Å": 2.46, "mean_Å": 2.56}, "W": {"count": 7, "shortest_Å": 2.65, "mean_Å": 2.82}}, "charge_e": -0.52, "volume_Å³": 14.8, "moment_μB": 0.0}, "at_the_start": {"neighbours": {"Ni": {"count": 5, "shortest_Å": 2.53, "mean_Å": 2.64}, "W": {"count": 7, "shortest_Å": 2.71, "mean_Å": 2.87}}, "charge_e": -0.32, "volume_Å³": 15.7, "moment_μB": 0.0, "atoms_near": "Ni -1.83 0.29 -1.73; Ni 1.48 -1.40 -1.54; Ni 0.86 2.17 1.15; Ni -1.58 -1.80 1.25; W 0.36 -0.41 2.66; W -0.87 -2.14 -1.50; W 2.50 1.13 -0.50; W -1.39 2.45 -0.21; Ni -1.27 1.41 2.09; W -2.89 0.31 0.47; W 2.66 -1.15 0.68; W 0.67 -2.94 0.77; Ni 1.76 0.33 -3.03"}}}, {"hop": 2, "cell": 2, "between_sites_of": "W", "barrier_eV": {"r²SCAN": 0.3, "PBEsol": 0.31, "RPBE": 0.24}, "end_over_start_eV": {"r²SCAN": 0.19, "PBEsol": 0.18, "RPBE": 0.15}, "substitution_energy_eV": {"r²SCAN": 1.53, "PBEsol": 1.37, "RPBE": 1.45}, "binding_to_the_vacancy_eV": {"r²SCAN": 0.36, "PBEsol": 0.26, "RPBE": 0.32}, "activation_over_the_host's_own_atom_eV": {"r²SCAN": -1.01, "PBEsol": -0.88, "RPBE": -0.98}, "barrier_of_the_host's_own_atom_eV": {"r²SCAN": 0.96, "PBEsol": 0.93, "RPBE": 0.91}, "vacancy's_formation_energy_with_no_guest_eV": {"r²SCAN": 1.84, "PBEsol": 1.93, "RPBE": 1.64}, "log10_of_the_hop's_rate_per_s": {"100 °C": {"r²SCAN": 8.8, "PBEsol": 8.7, "RPBE": 9.6, "spread": 0.9}, "400 °C": {"r²SCAN": 10.9, "PBEsol": 10.8, "RPBE": 11.3, "spread": 0.5}}, "in_r²SCAN": {"with_no_vacancy": {"distance_from_the_site_Å": 0.2, "neighbours": {"Ni": {"count": 5, "shortest_Å": 2.57, "mean_Å": 2.81}, "W": {"count": 9, "shortest_Å": 2.77, "mean_Å": 2.96}}, "charge_e": -0.34, "volume_Å³": 16.0, "moment_μB": 0.0}, "at_the_start": {"neighbours": {"Ni": {"count": 5, "shortest_Å": 2.53, "mean_Å": 2.72}, "W": {"count": 7, "shortest_Å": 2.83, "mean_Å": 3.02}}, "charge_e": -0.26, "volume_Å³": 17.1, "moment_μB": 0.0, "atoms_near": "Ni -1.39 -2.11 -0.17; Ni 0.59 2.55 0.23; Ni 0.92 1.41 -2.05; W 2.65 0.98 0.13; W -2.12 -0.29 1.87; Ni 1.84 -1.24 1.80; W 0.43 -1.97 -2.06; W 0.29 1.07 2.66; Ni -1.37 0.75 -2.46; W -2.91 -0.13 -0.64; W -0.27 -2.07 2.45; Ni 2.61 -0.43 -2.01; W 0.78 -3.38 0.24"}, "at_the_top": {"neighbours": {"Ni": {"count": 6, "shortest_Å": 2.52, "mean_Å": 2.78}, "W": {"count": 5, "shortest_Å": 2.7, "mean_Å": 2.9}}, "charge_e": -0.21, "volume_Å³": 17.1, "moment_μB": 0.0, "atoms_near": "Ni 1.70 1.85 0.23; Ni 1.61 0.43 -1.95; Ni -0.78 -0.14 -2.52; W -2.39 -1.10 -0.58; W 1.16 -0.09 2.53; Ni -0.55 -2.74 -0.10; W -1.54 -1.20 2.00; Ni -2.45 1.25 -1.28; W 3.06 -0.23 0.44; W 0.00 2.30 -2.11; Ni -2.80 0.89 1.08; Ni -1.11 1.11 2.84; Ni -1.37 2.98 0.01; Ni 0.30 2.97 1.87; W 1.17 -2.76 -1.95"}, "moving_most_across_the_top": "the guest", "at_the_end": {"neighbours": {"Ni": {"count": 8, "shortest_Å": 2.51, "mean_Å": 2.75}, "W": {"count": 5, "shortest_Å": 2.73, "mean_Å": 2.96}}, "charge_e": -0.22, "volume_Å³": 16.5, "moment_μB": 0.0}, "jump_Å": 1.81, "neighbours_left_behind": 5, "other_atoms_that_moved_over_1_Å": [], "band": [[0.0, 0.0], [0.2, 0.03], [0.5, 0.14], [1.0, 0.25], [1.2, 0.27], [1.5, 0.24], [1.8, 0.19]], "moved_with_spin": false, "rise_in_the_cell's_pressure_from_start_to_top_GPa": 0.25, "estimated_change_at_a_relaxed_volume_eV": {"barrier": 0.01}}}, {"hop": 3, "cell": 3, "between_sites_of": "Ni", "no_barrier": "From both sites the guest relaxed to within 1 Å of one place, so it makes no hop between them.", "substitution_energy_eV": {"r²SCAN": 1.28, "PBEsol": 1.17, "RPBE": 1.27}, "binding_to_the_vacancy_eV": {"r²SCAN": -0.27, "PBEsol": -0.26, "RPBE": -0.25}, "barrier_of_the_host's_own_atom_eV": {"r²SCAN": 1.86, "PBEsol": 1.93, "RPBE": 1.76}, "vacancy's_formation_energy_with_no_guest_eV": {"r²SCAN": 0.44, "PBEsol": 0.55, "RPBE": 0.38}, "in_r²SCAN": {"with_no_vacancy": {"distance_from_the_site_Å": 0.1, "neighbours": {"Ni": {"count": 7, "shortest_Å": 2.47, "mean_Å": 2.65}, "W": {"count": 7, "shortest_Å": 2.72, "mean_Å": 2.92}}, "charge_e": -0.35, "volume_Å³": 14.9, "moment_μB": 0.0}, "at_the_start": {"neighbours": {"Ni": {"count": 6, "shortest_Å": 2.53, "mean_Å": 2.72}, "W": {"count": 7, "shortest_Å": 2.62, "mean_Å": 2.83}}, "charge_e": -0.45, "volume_Å³": 15.5, "moment_μB": 0.0, "atoms_near": "Ni -1.93 0.77 -1.45; Ni 2.34 0.42 -0.95; Ni 1.16 -1.61 -1.62; W 1.80 1.11 1.54; Ni 0.26 0.60 -2.55; W -2.25 -1.49 0.25; W -2.31 0.84 1.34; W 0.69 -2.64 0.65; W 0.79 2.49 -1.19; Ni -0.50 2.72 0.85; W -0.33 -1.20 2.62; W -1.27 -1.81 -2.20; Ni -0.41 1.34 2.81"}}}, {"hop": 4, "cell": 3, "between_sites_of": "Ni", "no_barrier": "The guest hardly rests at its start, as its path rises by under 0.05 eV, on the band or in the single points.", "no_binding": "The pair falls from its start with hardly any barrier, so that is no resting place.", "substitution_energy_eV": {"r²SCAN": 2.16, "PBEsol": 2.06, "RPBE": 2.06}, "barrier_of_the_host's_own_atom_eV": {"r²SCAN": 0.22, "PBEsol": 0.19, "RPBE": 0.18}, "vacancy's_formation_energy_with_no_guest_eV": {"r²SCAN": 1.72, "PBEsol": 1.87, "RPBE": 1.65}, "host_settled_by_eV": {"r²SCAN": 0.02}, "in_r²SCAN": {"with_no_vacancy": {"distance_from_the_site_Å": 0.3, "neighbours": {"Ni": {"count": 7, "shortest_Å": 2.38, "mean_Å": 2.63}, "W": {"count": 5, "shortest_Å": 2.61, "mean_Å": 2.73}}, "charge_e": -0.48, "volume_Å³": 14.8, "moment_μB": 0.0}, "at_the_start": {"neighbours": {"Ni": {"count": 6, "shortest_Å": 2.45, "mean_Å": 2.62}, "W": {"count": 4, "shortest_Å": 2.56, "mean_Å": 2.69}}, "charge_e": -0.38, "volume_Å³": 15.6, "moment_μB": 0.0, "atoms_near": "Ni -1.82 1.61 -0.33; Ni 1.23 -1.52 -1.53; Ni 0.56 2.41 0.24; W 0.56 0.30 2.48; W -0.13 0.81 -2.45; W -0.55 -2.47 0.57; Ni 1.72 -1.74 0.89; Ni -2.07 -0.13 1.67; Ni -2.70 -1.31 -0.22; W -1.40 -1.50 -2.21; W -1.36 2.48 2.20"}}}], "run_times": ["r²SCAN relaxations and elastic bands in our DFT code, for a hop into a vacancy, 4 runs (99 atoms): 25 to 39 s each on one H200.", "searches for lower electronic states, and single points in r²SCAN, PBEsol and RPBE, in our DFT code, 6 runs (99 to 100 atoms): 46 to 142 s each on one H200.", "a search for paths on the learned potential PET-MAD-S 1.6, 4 runs (99 atoms): 75 to 782 s each on 4 vCPUs (AMD EPYC).", "r²SCAN relaxations and elastic bands in our DFT code, for a hop into a vacancy, 4 runs (99 atoms): 17 to 41 s each on one H100.", "searches for lower electronic states, and single points in r²SCAN, PBEsol and RPBE, in our DFT code, 10 runs (99 to 100 atoms): 38 to 127 s each on one H100.", "r²SCAN relaxations in our DFT code, of a guest on the host's site, 4 runs (100 atoms): 147 to 221 s each on 8 vCPUs (AMD EPYC, Intel Xeon).", "r²SCAN relaxation of an element's crystal in our DFT code, 3 runs (1 atoms): 7 to 9 s each on 8 vCPUs (AMD EPYC).", "PBEsol relaxation of an element's crystal in our DFT code, 3 runs (1 atoms): 6 to 7 s each on 8 vCPUs (AMD EPYC).", "RPBE relaxation of an element's crystal in our DFT code, 3 runs (1 atoms): 7 to 8 s each on 8 vCPUs (AMD EPYC)."]}